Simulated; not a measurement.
{"formula": "GdCoAl4Si2", "space_group": "P4/mmm", "property": "electric field gradients and quadrupole couplings", "method": {"name": "r²SCAN", "program": "dft", "known_error": "In our tests on 74 crystals, none a known magnet or with a U, 83 quadrupole couplings lay typically 10% from the measured ones, but small ones can be far off, and in four salts with nearly degenerate d orbitals Fe's Mössbauer splittings were mostly 1.6 to 3 times too large."}, "notes": ["The gradients are for atoms at rest. Vzz is the tensor's principal value of largest size. A coupling is the size of eQVzz/h, for the isotope's tabulated quadrupole moment Q (Stone, IAEA, INDC(NDS)-0833, 2021).", "Spin–orbit coupling is left out, which can move the gradients at and beside Gd. In our tests it moved some heavy elements' by next to nothing, and Bi's in Bi₂Se₃ by over half.", "The gradient at Gd is less sure than the known error says: in our tests on three metals, Gd's was 0.4 to 1.6 times the measured one.", "The gradients are those of the magnetic state, whose order, uneven filling of the orbitals or slight distortion can give a site a gradient or an asymmetry that the structure's symmetry forbids. Where it makes a site's atoms differ, the largest is given. An NQR line leaves out the hyperfine field of that order, which would split it.", "The remaining notes are on the crystal's structure and ground state.", "r²SCAN puts the magnetic metals Cr, Fe and Co too low in energy beside many of their compounds, so one that has been made can seem unstable, most of all where that element is among its competing phases.", "r²SCAN can choose the wrong magnetic order in a metal."], "caution": "Some of these results are doubtful; see the notes after them.", "values": {"sites": {"Gd": {"Vzz_1e21_V_per_m2": 8.4, "asymmetry": 0.02, "isotope": "155Gd", "quadrupole_coupling_size_MHz": 258, "highest_NQR_line_MHz": 129}, "Co": {"Vzz_1e21_V_per_m2": 2.2, "asymmetry": 0.03, "isotope": "59Co", "quadrupole_coupling_size_MHz": 22.4, "highest_NQR_line_MHz": 4.79}, "Al": {"Vzz_1e21_V_per_m2": -2.99, "asymmetry": 0.86, "Vzz_axis": "at right angles to c", "isotope": "27Al", "quadrupole_coupling_size_MHz": 10.6, "highest_NQR_line_MHz": 2.87}, "Si": {"Vzz_1e21_V_per_m2": 0.95, "asymmetry": 0.08}}}, "structure": {"cell": {"a": 4.069, "c": 8.08}, "sites": [["Gd", "1a", 0, 0, 0], ["Co", "1b", 0, 0, 0.5], ["Al", "4i", 0, 0.5, 0.3401], ["Si", "2h", 0.5, 0.5, 0.1422]], "relaxed_in": "r²SCAN", "starting_structure": "a guess, made by putting other elements into another crystal's structure, and relaxing or resizing it with learned potentials"}, "ground_state": {"method": "r²SCAN", "program": "dft", "energy_above_hull_meV_per_atom": 14, "magnetic_order": "antiferromagnetic"}, "notes_on_the_results": {"notes": ["By Löwdin's projections, Al's p orbital along the axis of Vzz holds 0.83 electrons, and the two across it 0.65 each on average. These counts move charge from anions to cations, so they compare only between sites with like neighbours, and to about 0.03 electron. In our tests an imbalance of under 0.2 electron followed the gradient poorly.", "At Gd, Co and Si, a coarser mesh of k-points may change the gradient by up to a quarter, or by 0.04 × 10²¹ V/m² where it is small.", "Where the asymmetry is near 1, Vzz's sign and axis say little."]}, "run_times": {"this_property": ["r²SCAN single point with electric field gradients, 2 runs (16 atoms, spin-polarised): 23 s (324 k-points) and 51 s (720 k-points) on 16 vCPUs (Intel Xeon).", "r²SCAN single point (16 atoms, 400 k-points, spin-polarised): 29 s on 16 vCPUs (Intel Xeon).", "Together these used 27 vCPU-minutes."]}}